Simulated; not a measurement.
{"fragment": "cyclo[C(CH2CH3)(SiH2)CHCHCHCH]", "formula": "SiC7H11", "face": "CoSi₂(110)", "about": "Part of a network of reactions for the thermal atomic layer deposition of CoSi2 on itself. The slab was cut from the crystal at rev-vdW-DF2's lattice (a = 5.349 Å), and is 7.6 Å thick, with its lowest 60% of atoms held and Co and Si outermost. In rev-vdW-DF2 its surface energy is 16% above that of the lowest face that was tried, (111), at chemical potentials midway between those of the film's equilibria with its two neighbouring solids. In rev-vdW-DF2's tests of this slab with Cl, CO and an adatom, a finer k-mesh than the energies' moved an energy of adsorption by up to 0.03 eV (1.8%), a wider cell (where the site was the same) by 0.02 eV (1.3%), and more held layers by 0.03 eV (1.8%), where the percentages are of those energies' mean size.", "method": "Plane-wave PAW DFT. rev-vdW-DF2 made the structures and vibrations, from starts that learned potentials proposed, and r²SCAN+rVV10, optB88-vdW and RPBE are single points on those structures. optB88-vdW is close kin to rev-vdW-DF2, so their agreement shows little, and RPBE has no dispersion, so it binds large fragments too weakly. A star marks what is adsorbed. Each fragment is alone in its cell on a clean face, where a film that grows is crowded and rough. Energies are electronic, with no zero-point energy unless they say so. The slab is Co30Si60, with its lowest 54 atoms held, in a cell of 1.21 nm² by 27.5 Å, with a dipole correction. Its k-mesh is 2×2 shifted for structures and 3×3 shifted for energies, which are extrapolated from a Gaussian smearing of 0.2 eV. Each energy had a search for lower electronic states. rev-vdW-DF2's also tested for a magnet, and the other methods have spin only where it found one. Free molecules and solids were relaxed in rev-vdW-DF2 too, in cells and meshes of their own, and each method has one cutoff for them and the slab. Atoms count as bonded within 1.22 times the sum of their covalent radii plus 0.1 Å, and hollows of different stacking aren't told apart. Wavenumbers are with the slab held still, so by the reduced mass the stretch of a bond to one of its atoms is too low, by up to about half where that atom is much the lighter.", "search": "The learned potential PET-MAD relaxed 112 starts, which were made by docking it at random sites. It then tried 96 changes to the lowest. Another learned potential relaxed 144 more starts. DFT relaxed 5 of the proposed structures.", "known_errors": ["Against 9 binding energies of H, O and small molecules on Ru, Rh and Ir, derived from measurements, the mean absolute error was 0.33 eV (29% of the mean size) in rev-vdW-DF2, 0.49 (43%) in r²SCAN+rVV10, 0.33 (29%) in optB88-vdW and 0.29 (25%) in RPBE. In rev-vdW-DF2, all of them were too strong. RPBE's error is mostly that of NH₃ and two alkanes, which it binds too weakly or not at all. In rev-vdW-DF2, 7 differences between them of over 0.2 eV (0.61 on average) were 25% off, and 100% had the right sign. So rev-vdW-DF2 missed our pass mark (0.2 eV and 25%, with differences under 50% off and 85% right in sign). Trends between faces are barely tested. No measured case had a halogen, a precursor or a large ligand, or was on Mo or a compound.", "A random 75 early fragments were searched again, about three times as hard and from another seed. In rev-vdW-DF2 that found a state over 0.1 eV lower (3% of a mean formation energy) in 6 of them, by at most 0.8 eV. The larger ones among them had had about 50 to 65 starts on PET-MAD, where later ones have 112."], "first_starts_that_became_something_else_on_PET-MAD": {"[CH3][CH2][C]12[CH][CH][CH][CH]1[SiH2]2*": 11, "cyclo[C(CH2CH3)(SiH)CHCHCHCH]* + H*": 10, "cyclo[C(CH2CH3)CH(SiH2)CHCHCH]*": 7, "[CH3][CH2][C]12[CH][CH][CH]3[CH]1[SiH2]32*": 2, "others": 1}, "formation_energy_eV": {"reaction": "7 CH4(g) + SiH4(g) → cyclo[C(CH2CH3)(SiH2)CHCHCHCH]* + 10.5 H2(g)", "rev-vdW-DF2": 5.32, "r²SCAN+rVV10": 5.95, "optB88-vdW": 5.3, "RPBE": 7.85, "range": "2.55 eV, 42% of their mean size (0.65 eV without RPBE)", "signs": "agree"}, "in_rev-vdW-DF2": {"bonded": "Si to 1 Co and 1 Si; H to 1 Co; C to 1 Si (×2)", "bonds_to_the_slab_Å": {"Si9–Co(s)": [2.29], "Si9–Si(s)": [2.36], "H11–Co(s)": [1.58], "C16–Si(s)": [1.94], "C18–Si(s)": [1.97]}, "own_bonds_Å": {"C1–C5": 1.53, "C5–C8": 1.56, "C8–Si9": 1.92, "Si9–H10": 1.5, "Si9–H11": 1.69, "C8–C12": 1.5, "C12–C14": 1.34, "C14–C16": 1.5, "C8–C18": 1.57, "C16–C18": 1.55}, "bader_charge_e": -1.05, "bader_charges_e": {"C1": 0.02, "C5": 0.05, "C8": -0.6, "Si9": 1.77, "C12": -0.06, "C14": -0.06, "C16": -0.57, "C18": -0.57}, "work_function_eV": {"clean": 5.09, "with_it": 4.42}, "d_band_centre_of_the_bonded_atoms_when_clean_eV": -1.17, "largest_move_of_a_slab_atom_Å": 0.38, "poses_and_their_eV_above_it_on_the_structures_mesh": [["Si to 1 Co and 1 Si; H to 1 Co; C to 1 Si (×2)", 0.0], ["Si to 1 Co and 1 Si; H to 1 Co; C to 1 Co (×2); C to 1 Si (×2)", 0.08], ["Si to 1 Co and 1 Si; H to 1 Co; C to 1 Si (×2)", 0.13], ["Si to 1 Co and 1 Si; H to 1 Co; C to 1 Si (×2); C to 1 Co (×2)", 0.14], ["Si to 1 Co and 1 Si; H to 1 Co; C to 1 Co (×3); C to 1 Si", 0.15]], "structure_Å": "C1 0.00 0.00 4.05; H2 0.21 0.45 5.02; H3 0.90 -0.54 3.73; H4 -0.15 0.82 3.33; C5 -1.22 -0.91 4.15; H6 -1.00 -1.76 4.82; H7 -2.06 -0.36 4.62; C8 -1.78 -1.47 2.80; Si9 -0.37 -2.46 1.95; H10 0.48 -3.15 2.97; H11 0.68 -1.19 1.58; C12 -2.97 -2.34 3.08; H13 -2.90 -3.26 3.67; C14 -4.11 -1.83 2.57; H15 -5.10 -2.26 2.71; C16 -3.87 -0.59 1.78; H17 -4.47 0.27 2.12; C18 -2.34 -0.33 1.89; H19 -2.16 0.64 2.37; Co(s) 0.39 -1.44 0.05; Si(s) -0.34 -3.79 0.01; Si(s) -4.39 -0.96 -0.05; Si(s) -1.57 -0.08 0.09"}, "run_times": ["a search for a fragment's poses with the learned potential PET-MAD (109 atoms): 1,077 s on 16 vCPUs (AMD EPYC).", "relaxations with a learned potential, and not DFT (109 atoms): 29 s on one shared H100.", "rev-vdW-DF2 relaxation of a slab, 6 runs (90 to 109 atoms): 25 to 743 s each on 16 vCPUs (AMD EPYC, Intel Xeon).", "rev-vdW-DF2 single point on a slab, with a search for lower electronic states, 4 runs (90 to 109 atoms): 54 to 1,103 s each on 16 vCPUs (AMD EPYC, Intel Xeon).", "r²SCAN+rVV10 single point on a slab, with a search for lower electronic states, 2 runs (90 to 109 atoms): 202 to 262 s each on 16 vCPUs (AMD EPYC, Intel Xeon).", "optB88-vdW single point on a slab, with a search for lower electronic states, 2 runs (90 to 109 atoms): 64 to 86 s each on 16 vCPUs (AMD EPYC).", "RPBE single point on a slab, with a search for lower electronic states, 2 runs (90 to 109 atoms): 65 to 258 s each on 16 vCPUs (AMD EPYC, Intel Xeon).", "rev-vdW-DF2 force constants of an adsorbate by finite differences in the DFT code, 4 runs (109 atoms): 438 to 1,190 s each on 16 vCPUs (AMD EPYC, Intel Xeon)."]}